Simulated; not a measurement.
{"formula": "RaAtF", "space_group": "P4/nmm", "property": "refractive index and optical absorption", "method": {"name": "r²SCAN with spin–orbit coupling, by independent particles, with the shift that would give HSE06's gap without the coupling, and without excitons, local fields or phonons", "program": "dft", "known_error": "In our tests it missed 15 measured gaps of compounds of Tl, Pb or Bi by 0.4 eV on average, mostly too low, and eight refractive indices were 4% too high."}, "notes": ["Each transition is smeared by 0.1 eV, which limits how well an onset is placed.", "The onsets rest on HSE06's gap, which is too narrow in such halides, and leave out excitons, which lower a real edge and so take back part of that error. In our tests on five, that gap lay from 1.5 eV under the measured edge of absorption to 0.3 above it.", "The remaining notes are on the crystal's structure and ground state.", "Nearly all the compounds of At and Ra from which the hull is built are copies of like elements' compounds, so a missing competing phase is likelier than usual.", "Spin–orbit coupling, left out unless a result names it, is strong in At. In our r²SCAN tests it raised four astatides' formation energies by 0.2 eV per At atom, lowered KAtF₄'s by as much, and narrowed the astatides' gaps by up to 0.9 eV.", "The gap in r²SCAN+rVV10 is typically 20 to 30% too narrow, by our tests.", "With spin–orbit coupling a gap in r²SCAN+rVV10 is usually too narrow, so it needn't be nearer the real one than the gap without."], "structure": {"origin_choice": 2, "cell": {"a": 4.852, "c": 8.17}, "sites": [["Ra", "2c", 0.25, 0.25, 0.1632], ["At", "2c", 0.25, 0.25, 0.6523], ["F", "2a", 0.75, 0.25, 0]], "relaxed_in": "r²SCAN+rVV10", "starting_structure": "a guess, made by putting other elements into another crystal's structure, with its cell estimated from like compounds, by learned potentials and a fit to DFT's volumes"}, "values": {"refractive_index_at_long_wavelengths": 2.03, "electronic_permittivity": 4.14, "refractive_index_at_589_nm": 2.11, "refractive_index_at_589_nm_by_polarisation": {"across c": 2.12, "along c": 2.1}, "birefringence_at_long_wavelengths": 0.011, "birefringence_at_589_nm": 0.014, "abbe_number": 17, "onset_of_direct_absorption_at_1_per_μm_eV": 3.4, "onset_above_band_gap_eV": 0.14, "onset_of_direct_absorption_at_10_per_μm_eV": 4.52, "direct_absorption_at_589_nm_per_μm": 0, "efficiency_of_an_ideal_solar_cell_0.5_μm_thick_by_direct_absorption_percent": 1.9}, "ground_state": {"method": "r²SCAN+rVV10", "program": "dft", "energy_above_hull_meV_per_atom": 0, "magnetic_order": "none"}, "notes_on_the_results": {"notes": ["Every transition is moved up by 0.21 eV, which without the coupling would make the least direct gap 4.15 eV, as in HSE06. The coupling narrows r²SCAN's least direct gap by 0.89 eV, to 3.05 eV, which the shift makes 3.26 eV. It narrows r²SCAN's band gap by 0.89 eV, and the same change turns the 4.15 eV in HSE06 into 3.26 eV.", "Some polarisation reaches 1 per μm at 3.32 eV, and at 3.52 eV all of them do, a spread of 0.20 eV. By axis, it is first reached at 3.32 eV across c and 3.52 eV along c.", "Up to 10 eV, the mean ε₂, smoothed by 0.1 eV, has peaks of 7.4 at 5.9 eV and 3.6 at 8.5 eV.", "Without the coupling, by the same functional and shift, absorption would reach 1 per μm at 4.20 eV, which is 0.05 eV above its band gap of 4.15 eV; the spread between polarisations would be 0.25 eV; the index at 589 nm would be 2.06; the Abbe number would be 23.0; a film's efficiency would be 0.0%."]}, "run_times": {"this_property": ["r²SCAN single point, 2 runs (6 atoms): 8 s (75 k-points) and 14 s (192 k-points) on 4 vCPUs (Intel Xeon).", "r²SCAN single point with band energies, 2 runs (6 atoms, 75 k-points): 11 s (bands at 3 k-points) and 26 s (bands at 58 k-points) on 4 vCPUs (Intel Xeon).", "HSE06 single point (6 atoms, 32 k-points): 17 s on 16 vCPUs (Intel Xeon).", "r²SCAN+SOC single point with band energies (6 atoms, 75 k-points, with a search for the band edges over many further k-points): 26 s on 16 vCPUs (AMD EPYC).", "r²SCAN+SOC single point with independent-particle optics (6 atoms, 64 k-points, 8,000-point k-mesh for the optics, 88 empty bands): 32 min on 32 vCPUs (Intel Xeon).", "r²SCAN single point with independent-particle optics (6 atoms, 64 k-points, 8,000-point k-mesh for the optics, 44 empty bands): 64 s on 16 vCPUs (AMD EPYC).", "r²SCAN single point with independent-particle optics (6 atoms, 96 k-points, 44 empty bands, k·p interpolation between the k-points): 2.3 min on 4 vCPUs (Intel Xeon).", "Together these used 18 vCPU-hours."]}}